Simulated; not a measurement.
{"formula": "MgSb3", "space_group": "Cmcm", "property": "Mössbauer parameters", "of": {"nucleus": "121Sb"}, "method": {"name": "r²SCAN+rVV10", "program": "dft", "known_error": "In our tests its isomer shifts missed 16 measured ones by 0.5 mm/s on average, and its quadrupole couplings missed 83 measured ones of various elements, three of them Sb's, by 10% in the median."}, "notes": ["The parameters are for atoms at rest. Velocities are for the γ ray of 37.13 keV. The coupling is eQVzz, for the ground level's tabulated quadrupole moment Q of −543 mb (Stone, IAEA, INDC(NDS)-0833, 2021). A site's number counts its element's sites in the structure's order.", "The isomer shift is against InSb, from the density at the nucleus by a straight line that is fitted to the measured shifts of 16 sites. In our tests that line put InSb itself at +0.47 mm/s, and not at zero. How well it ranks similar crystals hasn't been tested.", "Spin–orbit coupling is left out, which can move the gradients at and beside Sb. In our tests it moved some heavy elements' by next to nothing, and Bi's in Bi₂Se₃ by over half."], "values": {"sites": {"Sb1": {"isomer_shift_mm_per_s": -1.77, "quadrupole_coupling_mm_per_s": 13.81, "Vzz_1e21_V_per_m2": -31.5, "asymmetry": 0.28, "Vzz_axis": "along c (towards a neighbouring Mg)"}, "Sb2": {"isomer_shift_mm_per_s": -1.84, "quadrupole_coupling_mm_per_s": 14.46, "Vzz_1e21_V_per_m2": -33.0, "asymmetry": 0.47, "Vzz_axis": "towards a neighbouring Mg"}}, "mean_isomer_shift_mm_per_s": -1.81}, "structure": {"cell": {"a": 8.823, "b": 8.726, "c": 5.832}, "sites": [["Mg", "4c", 0, 0.2316, 0.25], ["Sb", "4c", 0, 0.7289, 0.25], ["Sb", "8g", 0.2349, 0.9538, 0.25]], "relaxed_in": "r²SCAN+rVV10", "starting_structure": "a calculated one from the Alexandria database"}, "ground_state": {"method": "r²SCAN+rVV10", "program": "dft", "energy_above_hull_meV_per_atom": 125, "magnetic_order": "none"}, "notes_on_the_results": {"notes": ["By Löwdin's projections, Sb1's valence shell holds 1.80 s and 3.61 p electrons, of which the p orbital along the axis of Vzz holds 1.55 electrons, and the two across it 1.03 each on average; Sb2's valence shell holds 1.79 s and 3.55 p electrons, of which the p orbital along the axis of Vzz holds 1.54 electrons, and the two across it 1.00 each on average. These counts move charge from anions to cations, so they compare only between sites with like neighbours, and to about 0.03 electron. In our tests such counts followed large changes of a gradient, but not always those of about 10%. In a few test crystals an s electron was worth about −19 mm/s of shift, and a p electron +1."]}, "run_times": {"this_property": ["r²SCAN+rVV10 single point with electric field gradients, 2 runs (8 atoms): 15 s (800 k-points) and 28 s (1,764 k-points) on 16 vCPUs (Intel Xeon).", "r²SCAN+rVV10 single point (8 atoms, 384 k-points): 35 s on 4 vCPUs (Intel Xeon).", "Together these used 14 vCPU-minutes."]}}